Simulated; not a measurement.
{"series": "Ag through openings in monolayer h-BN", "what_changes": "the opening", "about": "These values are gathered from the members' own records, and the series may have further members that aren't given here. A pair of members is compared in the methods that have both. The methods disagree on it if two put it in opposite orders, each by more than any stated margin, and it's otherwise too close to tell if one is within that margin. Signs are counted likewise. A percentage is null where the mean size is within the margin. Agreement between methods doesn't show that they're right.", "quantities": [{"quantity": "the barrier for one neutral atom to pass through, from where it lands on the upper face (0 where it falls into the opening; a low one can hide a deep trap, as it leaves out the energy to get away), in eV", "methods_and_checks": ["Plane-wave PAW DFT in our DFT code, on a neutral, free-standing sheet. r²SCAN+rVV10 (in TaS₂ and NbS₂, rev-vdW-DF2) relaxed the minima and paths, which the learned potential PET-MAD-S 1.6 proposed, and the other functionals are single points at its structures. The barriers are unchecked, as we found no measured one for a metal's passage through a known opening. Against related measurements, mostly on supported sheets or bulk crystals, r²SCAN+rVV10 missed two of our marks. Taking a top under the free atom's energy plus 0.3 eV as passable, it gave 4 of 5 reported outcomes (3 of them inferred with DFT's help), but not the only one that was blocked, Au at bilayer silica. For K on graphene it gave a binding 46% (0.46 eV) stronger, and a height just over 7% lower, than those on graphite, against marks of 25% and 7%. It met our marks on 6 bond lengths in graphene's holes (1.2% off on average; 4 are EXAFS fits of N-doped carbon powders) and on adatoms' sites and magnetism (5 of 6 right, but not Co's site). The search can miss a lower path or minimum. A second one, with other random starts and twice the effort, moved 5 of 58 random cases' barriers by over 0.1 eV: one down by 0.4 eV (53%), and four up by 8 to 14%. Another learned potential led DFT to a barrier over 0.1 eV lower in 2 of 27 (by 4 to 5%), and to such a deeper minimum in 1 of 28 (by 7% of its binding). Cells about twice as large moved 10 barriers by 0.05 eV on average (1.5% of their mean, but 45% of the smallest), and their binding energies by up to 7%, though the cases that depend most on the k-mesh weren't among them. In 4 cases VASP, on the same structures, differed by up to 0.02 eV in the barrier (at most 8%) and up to 0.13 eV in the binding energy (29% of that one)."], "members": [{"member": "a 21.8° tilt boundary of pentagons and heptagons, with B–B bonds", "r²SCAN+rVV10": 5.45, "HSE06+rVV10": 5.85, "rev-vdW-DF2": 5.47, "RPBE": 5.54}, {"member": "a 21.8° tilt boundary of pentagons and heptagons, with N–N bonds", "r²SCAN+rVV10": 4.81, "HSE06+rVV10": 5.45, "rev-vdW-DF2": 4.85, "RPBE": 4.86}, {"member": "no defect", "r²SCAN+rVV10": 8.79, "HSE06+rVV10": 9.32, "rev-vdW-DF2": 8.56, "RPBE": 8.45}, {"member": "a single B vacancy", "note": "In r²SCAN+rVV10 the cell's moment is 2 μB at the upper landing and 0 at the top, so the barrier assumes that the spin changes freely on the way. In r²SCAN+rVV10 the opening holds the atom 3.5 eV more tightly than the perfect sheet does, so getting away costs more than passing.", "r²SCAN+rVV10": 1.3, "HSE06+rVV10": 1.39, "rev-vdW-DF2": 1.17, "RPBE": 1.29}, {"member": "a single B vacancy whose 3 rim atoms are replaced by O", "r²SCAN+rVV10": 3.61, "HSE06+rVV10": 3.91, "rev-vdW-DF2": 3.62, "RPBE": 3.76}, {"member": "a single N vacancy", "r²SCAN+rVV10": 3.37, "HSE06+rVV10": 3.62, "rev-vdW-DF2": 3.52, "RPBE": 3.63}, {"member": "a divacancy", "note": "In r²SCAN+rVV10 the opening holds the atom 4.2 eV more tightly than the perfect sheet does, so getting away costs more than passing.", "r²SCAN+rVV10": 0.11, "HSE06+rVV10": 0.09, "rev-vdW-DF2": 0.16, "RPBE": 0.24}, {"member": "a four-atom hole (one B and its three neighbours)", "note": "In r²SCAN+rVV10 the opening holds the atom 0.7 eV more tightly than the perfect sheet does, so getting away costs more than passing.", "r²SCAN+rVV10": 0.03, "HSE06+rVV10": 0.03, "rev-vdW-DF2": 0.11, "RPBE": 0.25}, {"member": "a four-atom hole (one N and its three neighbours)", "note": "In r²SCAN+rVV10 the opening holds the atom 4.2 eV more tightly than the perfect sheet does, so getting away costs more than passing.", "r²SCAN+rVV10": 0.04, "HSE06+rVV10": 0.05, "rev-vdW-DF2": 0.03, "RPBE": 0.05}, {"member": "a four-atom hole (one N and its three neighbours) whose 6 rim atoms are replaced by O", "r²SCAN+rVV10": 0.81, "HSE06+rVV10": 0.83, "rev-vdW-DF2": 0.84, "RPBE": 1.27}, {"member": "a four-atom hole (one N and its three neighbours) whose 6 rim atoms each carry one H", "r²SCAN+rVV10": 1.16, "HSE06+rVV10": 1.31, "rev-vdW-DF2": 1.2, "RPBE": 1.41}, {"member": "a six-atom hole (one ring)", "note": "From above the atom relaxes as far as it does from below, so no barrier was found on the way in. What holds it back is the depth of its minimum. In r²SCAN+rVV10 the opening holds the atom 3.0 eV more tightly than the perfect sheet does, so getting away costs more than passing.", "r²SCAN+rVV10": 0.0}, {"member": "a six-atom hole (one ring) whose 6 rim atoms each carry one H", "r²SCAN+rVV10": 0.87, "HSE06+rVV10": 1.06, "rev-vdW-DF2": 0.86, "RPBE": 0.96}], "agreement": {"margin": 0.1, "all methods": {"on_each_member's_sign": {"agree": 9, "disagree": 0, "too_close_to_tell": 3}, "on_each_pair's_order": {"agree": 59, "disagree": 2, "too_close_to_tell": 5}}, "HSE06+rVV10 against r²SCAN+rVV10": {"on_each_member's_sign": {"agree": 9, "disagree": 0, "too_close_to_tell": 3}, "on_each_pair's_order": {"agree": 61, "disagree": 0, "too_close_to_tell": 5}, "mean_difference": 0.213, "mean_absolute_difference_as_percent_of_the_mean_size": 8.6, "mean_absolute_difference_in_changes_between_members_as_percent_of_their_mean_size": 8.4}, "rev-vdW-DF2 against r²SCAN+rVV10": {"on_each_member's_sign": {"agree": 10, "disagree": 0, "too_close_to_tell": 2}, "on_each_pair's_order": {"agree": 60, "disagree": 0, "too_close_to_tell": 6}, "mean_difference": 0.00333, "mean_absolute_difference_as_percent_of_the_mean_size": 2.6, "mean_absolute_difference_in_changes_between_members_as_percent_of_their_mean_size": 3.4}, "RPBE against r²SCAN+rVV10": {"on_each_member's_sign": {"agree": 10, "disagree": 0, "too_close_to_tell": 2}, "on_each_pair's_order": {"agree": 60, "disagree": 1, "too_close_to_tell": 5}, "mean_difference": 0.113, "mean_absolute_difference_as_percent_of_the_mean_size": 6.8, "mean_absolute_difference_in_changes_between_members_as_percent_of_their_mean_size": 7.0}}}, {"quantity": "the atom's binding energy in the deepest minimum that was found at the opening with the sheet's atoms in their places, from the free atom (positive where it binds), in eV", "methods_and_checks": ["Plane-wave PAW DFT in our DFT code, on a neutral, free-standing sheet. r²SCAN+rVV10 (in TaS₂ and NbS₂, rev-vdW-DF2) relaxed the minima and paths, which the learned potential PET-MAD-S 1.6 proposed, and the other functionals are single points at its structures. The barriers are unchecked, as we found no measured one for a metal's passage through a known opening. Against related measurements, mostly on supported sheets or bulk crystals, r²SCAN+rVV10 missed two of our marks. Taking a top under the free atom's energy plus 0.3 eV as passable, it gave 4 of 5 reported outcomes (3 of them inferred with DFT's help), but not the only one that was blocked, Au at bilayer silica. For K on graphene it gave a binding 46% (0.46 eV) stronger, and a height just over 7% lower, than those on graphite, against marks of 25% and 7%. It met our marks on 6 bond lengths in graphene's holes (1.2% off on average; 4 are EXAFS fits of N-doped carbon powders) and on adatoms' sites and magnetism (5 of 6 right, but not Co's site). The search can miss a lower path or minimum. A second one, with other random starts and twice the effort, moved 5 of 58 random cases' barriers by over 0.1 eV: one down by 0.4 eV (53%), and four up by 8 to 14%. Another learned potential led DFT to a barrier over 0.1 eV lower in 2 of 27 (by 4 to 5%), and to such a deeper minimum in 1 of 28 (by 7% of its binding). Cells about twice as large moved 10 barriers by 0.05 eV on average (1.5% of their mean, but 45% of the smallest), and their binding energies by up to 7%, though the cases that depend most on the k-mesh weren't among them. In 4 cases VASP, on the same structures, differed by up to 0.02 eV in the barrier (at most 8%) and up to 0.13 eV in the binding energy (29% of that one)."], "members": [{"member": "a 21.8° tilt boundary of pentagons and heptagons, with B–B bonds", "r²SCAN+rVV10": 0.71, "HSE06+rVV10": 0.52, "rev-vdW-DF2": 0.63, "RPBE": 0.22}, {"member": "a 21.8° tilt boundary of pentagons and heptagons, with N–N bonds", "r²SCAN+rVV10": 0.32, "HSE06+rVV10": 0.21, "rev-vdW-DF2": 0.21, "RPBE": -0.21}, {"member": "no defect", "r²SCAN+rVV10": 0.29, "HSE06+rVV10": 0.18, "rev-vdW-DF2": 0.18, "RPBE": -0.22}, {"member": "a single B vacancy", "r²SCAN+rVV10": 3.8, "HSE06+rVV10": 3.63, "rev-vdW-DF2": 3.71, "RPBE": 3.0}, {"member": "a single B vacancy whose 3 rim atoms are replaced by O", "r²SCAN+rVV10": 0.41, "HSE06+rVV10": 0.23, "rev-vdW-DF2": 0.2, "RPBE": -0.3}, {"member": "a single N vacancy", "r²SCAN+rVV10": 2.15, "HSE06+rVV10": 2.02, "rev-vdW-DF2": 2.14, "RPBE": 1.56}, {"member": "a divacancy", "r²SCAN+rVV10": 4.49, "HSE06+rVV10": 4.21, "rev-vdW-DF2": 4.11, "RPBE": 3.11}, {"member": "a four-atom hole (one B and its three neighbours)", "r²SCAN+rVV10": 1.01, "HSE06+rVV10": 0.74, "rev-vdW-DF2": 0.57, "RPBE": -0.29}, {"member": "a four-atom hole (one N and its three neighbours)", "r²SCAN+rVV10": 4.48, "HSE06+rVV10": 3.87, "rev-vdW-DF2": 3.14, "RPBE": 2.1}, {"member": "a four-atom hole (one N and its three neighbours) whose 6 rim atoms are replaced by O", "r²SCAN+rVV10": 0.45, "HSE06+rVV10": 0.26, "rev-vdW-DF2": 0.22, "RPBE": -0.26}, {"member": "a four-atom hole (one N and its three neighbours) whose 6 rim atoms each carry one H", "r²SCAN+rVV10": 0.39, "HSE06+rVV10": 0.23, "rev-vdW-DF2": 0.24, "RPBE": -0.22}, {"member": "a six-atom hole (one ring)", "r²SCAN+rVV10": 3.31, "HSE06+rVV10": 3.06, "rev-vdW-DF2": 3.07, "RPBE": 2.5}, {"member": "a six-atom hole (one ring) whose 6 rim atoms each carry one H", "r²SCAN+rVV10": 0.37, "HSE06+rVV10": 0.21, "rev-vdW-DF2": 0.22, "RPBE": -0.19}], "agreement": {"margin": 0.1, "all methods": {"on_each_member's_sign": {"agree": 6, "disagree": 7}, "on_each_pair's_order": {"agree": 53, "disagree": 3, "too_close_to_tell": 22}}, "HSE06+rVV10 against r²SCAN+rVV10": {"on_each_member's_sign": {"agree": 13, "disagree": 0}, "on_each_pair's_order": {"agree": 62, "disagree": 0, "too_close_to_tell": 16}, "mean_difference": -0.216, "mean_absolute_difference_as_percent_of_the_mean_size": 12.7, "mean_absolute_difference_in_changes_between_members_as_percent_of_their_mean_size": 6.6}, "rev-vdW-DF2 against r²SCAN+rVV10": {"on_each_member's_sign": {"agree": 13, "disagree": 0}, "on_each_pair's_order": {"agree": 59, "disagree": 1, "too_close_to_tell": 18}, "mean_difference": -0.272, "mean_absolute_difference_as_percent_of_the_mean_size": 16.0, "mean_absolute_difference_in_changes_between_members_as_percent_of_their_mean_size": 16.0}, "RPBE against r²SCAN+rVV10": {"on_each_member's_sign": {"agree": 6, "disagree": 7}, "on_each_pair's_order": {"agree": 53, "disagree": 3, "too_close_to_tell": 22}, "mean_difference": -0.875, "mean_absolute_difference_as_percent_of_the_mean_size": 51.3, "mean_absolute_difference_in_changes_between_members_as_percent_of_their_mean_size": 27.6}}}]}